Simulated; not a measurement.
{"formula": "TlCoHfS3", "space_group": "P2_1/m", "property": "altermagnetism and spin splitting", "method": {"name": "r²SCAN", "program": "dft", "known_error": "Its classing of a given order agreed with a second analysis for all 137 antiferromagnets in our tests, so it is as sure as the calculated order and structure."}, "notes": ["These values belong to the calculated collinear order, which may well not be the real one, and another order would have others.", "In the calculated order, spins are opposed in all of the Co–Co pairs at 2.66 Å and in none at 3.66 Å. The real crystal's pattern can be another.", "The values leave out spin–orbit coupling.", "The remaining notes are on the crystal's structure and ground state.", "r²SCAN's large moments can open a gap in a chalcogenide or pnictide of Fe, Co or Ni that is really a metal, as FeSe is, though a real gap may also be over twice as wide.", "r²SCAN can choose the wrong magnetic order, or give one to a crystal that really has none.", "r²SCAN puts the magnetic metals Cr, Fe and Co too low in energy beside many of their compounds, so this crystal's energy above the hull may be too high."], "caution": "The crystal's structure or ground state is in some doubt; see the notes after the results.", "structure": {"cell": {"a": 8.492, "b": 3.664, "c": 9.295, "beta": 112.36}, "sites": [["Tl", "2e", 0.2329, 0.25, 0.2512], ["Co", "2e", 0.0768, 0.25, 0.6078], ["Hf", "2e", 0.6905, 0.25, 0.1632], ["S", "2e", 0.1146, 0.25, 0.8646], ["S", "2e", 0.5325, 0.25, 0.8581], ["S", "2e", 0.7861, 0.25, 0.4511]], "relaxed_in": "r²SCAN", "starting_structure": "a calculated one from the Alexandria database"}, "values": {"is_altermagnet": false, "largest_spin_moment_within_a_sphere_μB": 1.72}, "ground_state": {"method": "r²SCAN", "program": "dft", "energy_above_hull_meV_per_atom": 4, "magnetic_order": "antiferromagnetic"}, "notes_on_the_results": {"notes": ["It isn't an altermagnet, since a translation takes one spin's atoms to the other's, which makes the two spins' bands the same at every k-point. None of the orders that were searched is one.", "The remaining notes are on the crystal's structure and ground state.", "Against the structure on which the magnetic orders were first compared, the lowest one's relaxation strains the crystal by up to 1.4% and shifts atoms by up to 0.10 Å."]}}